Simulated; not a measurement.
{"formula": "HoFe2Ge2", "space_group": "I4/mmm", "property": "surface energy and work function", "of": {"face": "(1 0 3)", "termination": "Fe, with Ge at 0.24 Å beneath it as cut"}, "method": {"name": "r²SCAN on a slab", "program": "our DFT code", "known_error": "In our r²SCAN tests on four faces of Fe and Ni, work functions were 0.25 to 1.0 eV too low, and Fe's mean surface energy matched measurement; other magnets' are untested."}, "notes": ["The slab was started in the crystal's magnetic order, and no other was tried at the face.", "The surface stress is rough: in our test on one face of a metal, it went from 0.8 to 1.9 N/m with the mesh and the thickness.", "The moments are sizes, for each element's outermost atoms, however deep those lie. Each is within a sphere whose radius is about 0.4 of its atom's shortest bond, so a change in that bond at the face changes the value by that alone.", "The slab is bare and stoichiometric. A learned potential (PET-OMat) chose its cut and starting positions, from which r²SCAN relaxed it. A reconstruction may have been missed, and no other thickness was tried.", "The remaining notes are on the crystal's structure and ground state.", "Ho is calculated as trivalent, with its 4f electrons held in the core, so their moment and levels are left out. Its PAW file is pslibrary's, regenerated with an added f projector that was set by agreement with VASP.", "r²SCAN can give a metal moments that are too large, or that the real one lacks, and can choose the wrong order."], "structure": {"cell": {"a": 3.899, "c": 10.855}, "sites": [["Ho", "2a", 0, 0, 0], ["Fe", "4d", 0, 0.5, 0.25], ["Ge", "4e", 0, 0, 0.3864]], "relaxed_in": "r²SCAN", "starting_structure": "a calculated one from the Materials Project", "slab": {"atoms": 20, "thickness_A": 10.6, "surface_cell": {"a": 3.9, "b": 8.21, "gamma": 103.7}}}, "values": {"surface_energy_J_per_m2": 1.26, "work_function_eV": 4.1, "tensile_surface_stress_averaged_over_directions_N_per_m": 0.8, "outer_atoms_move_out_from_slab_middle_A": {"Fe": -0.46}, "moment_within_spheres_of_topmost_atoms_μB": {"Fe": 2.71}, "their_moment_within_spheres_in_the_crystal_μB": {"Fe": 2.76}}, "ground_state": {"method": "r²SCAN", "program": "our DFT code", "energy_above_hull_meV_per_atom": 0, "magnetic_order_without_4f_moments": "ferromagnetic"}, "notes_on_the_results": {"notes": ["The cut breaks 19.3 Ho–Fe (3.34 Å), 12.9 Ho–Ge (3.02 Å), 6.4 Fe–Fe (2.76 Å), 6.4 Fe–Ge (2.45 Å) and 3.2 Ge–Ge (2.47 Å) bonds per nm², for the two new faces together."]}, "run_times": {"this_property": ["The learned potential PET-OMat, first guess at the structure, which DFT may not use (5 atoms): 8 s on 4 vCPUs (Intel Xeon).", "The learned potential PET-OMat, screening and relaxations of candidate slabs, 3 runs (at most 96 atoms): from 32 s (1 face) to 2.1 min (12 faces) on 16 vCPUs (AMD EPYC), summing to 3.2 min.", "Our DFT code, r²SCAN relaxation in a fixed cell, 5 runs (spin-polarised, cell with vacuum): from 21 s (10 atoms, 100 k-points, 5 steps) to 2.2 min (30 atoms, 40 k-points, 5 steps) on 16 vCPUs (AMD EPYC), summing to 6.6 min.", "Our DFT code, r²SCAN single point, 7 runs (spin-polarised): from 18 s (5 atoms, 3,528 k-points) to 2.9 min (15 atoms, 196 k-points, cell with vacuum) on 16 vCPUs (AMD EPYC), summing to 9.7 min.", "Our DFT code, r²SCAN single point, 3 runs (spin-polarised): from 63 s (5 atoms, 2,352 k-points) to 2.4 min (5 atoms, 2,450 k-points) on 4 vCPUs (AMD EPYC), summing to 4.9 min.", "Together these used 5.5 vCPU-hours.", "These runs were for 5 cuts of its faces together."]}}